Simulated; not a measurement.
{"step": "Ir(MeCp)(cod)* → Ir(cyclo[C(CH2)CHCHCHCH])(cod)* + H*", "covered_by": "O*, 8 in the cell, or 5.0 a nm²", "abbreviations": {"MeCp": "methylcyclopentadienyl, C6H7", "cod": "1,5-cyclooctadiene, C8H12"}, "face": "Ir(111)", "about": "Part of a network of reactions for the thermal atomic layer deposition of Ir on itself. The slab was cut from the crystal at rev-vdW-DF2's lattice (a = 3.859 Å), and is 11.1 Å thick, with its lowest 67% of atoms held. In rev-vdW-DF2's tests of this slab with Cl, CO and an adatom, a finer k-mesh than the energies' moved an energy of adsorption by up to 0.02 eV (1.0%), a wider cell (where the site was the same) by 0.05 eV (2.3%), and more held layers by 0.06 eV (2.9%), where the percentages are of those energies' mean size.", "method": "Plane-wave PAW DFT in our DFT code. rev-vdW-DF2 made the structures and vibrations, from starts that learned potentials proposed, and r²SCAN+rVV10, optB88-vdW and RPBE are single points on those structures. optB88-vdW is close kin to rev-vdW-DF2, so their agreement shows little. RPBE has no dispersion, so it binds large fragments too weakly, to the slab and to each other. A star marks what is adsorbed. Energies are electronic, with no zero-point energy unless they say so. PET-MAD ran with D3 dispersion. The slab is Ir150, with its lowest 100 atoms held, in a cell of 1.61 nm² by 32.5 Å, with a dipole correction. Its k-mesh is 2×2 shifted for structures and 3×3 shifted for energies, which are extrapolated from a Gaussian smearing of 0.2 eV. Each energy had a search for lower electronic states. rev-vdW-DF2's also tested for a magnet, and the other methods have spin only where it found one. In a bond or a structure the slab's atoms are marked (s) and the layer's (l), and z is from the slab's highest atom under the layer alone. Atoms count as bonded within 1.22 times the sum of their covalent radii plus 0.1 Å, and hollows of different stacking aren't told apart. Wavenumbers are with the slab held still, so by the reduced mass the stretch of a bond to one of its atoms is too low, by up to about half where that atom is much the lighter. The layer is held still too, so the stretch of a heavy atom's bond to one of its light atoms can be several times too low. The layer's copies are spectators, and whatever the equation names is added to them. Every structure has that same count, which stay whole on the slab but are arranged anew, and its energy is taken against the layer alone, as its own search arranged it, which needn't be the lowest way. What is added can squeeze the spectators into the rest of a small cell, which can cost more than on a wide face at this coverage. Only a metal atom that is added, bare or in a complex, may bond to spectators, and not if one of its ligands is their like. Any other bond to one counts as another species, and so as another step. Whether such a layer would form, or last at a process's temperature, isn't tested here. Each reactant and product is at its lowest found, in a cell of its own with the whole layer. But Ir(MeCp)(cod)* was sought by landing the free molecule, so a lower form may lie behind a barrier. A path may pass through such a form, and the values still count from the given one.", "the_layer_alone_in_rev-vdW-DF2": {"copies_by_their_bonds": {"O to 3 Ir": 8}}, "search": "The learned potential PET-MAD began 18 scans and 40 guesses with the bonds half made, tried tops in 112 further arrangements of the spectators, and refined the lowest. DFT tried 2 of its lowest paths, and a lower one may exist. Moves between sites, of the spectators too, are taken to be faster than the step.", "known_errors": ["Against 15 barriers of small molecules on Ru, Rh, Ir and NiAl, derived from measurements (three are those of functionals that match molecular beams, one of them RPBE), the mean absolute error was 0.41 eV (46% of the mean size) in rev-vdW-DF2, 0.50 (55%) in r²SCAN+rVV10, 0.35 (39%) in optB88-vdW and 0.16 (18%) in RPBE. On average rev-vdW-DF2 put the 7 from the gas 0.56 eV (77%) too low, the 5 splittings on the surface 0.29 eV (31%) too low and the 3 recombinations 0.28 eV (22%) too high. In rev-vdW-DF2, 29 differences between them of over 0.2 eV (0.87 on average) were 58% off, and 86% had the right sign. So rev-vdW-DF2 missed our pass mark (0.2 eV and 25%, with differences under 50% off and 85% right in sign). RPBE met it. Trends between faces are barely tested. No measured case had a halogen, a precursor or a large ligand, or was on Mo or a silicide.", "In all 26 whole reactions that were checked against tabulated enthalpies (of metal halides, carbonyls and RuO₄), all four methods put the way from the gaseous precursor to the film too far uphill, by a mean 1.6 to 1.9 eV a molecule (47% to 57% of the mean size). Their spread doesn't show this error, and how it's shared among the steps is unknown.", "That check is of clean faces. Among spectators only two values were checked, water's binding among O on Ru and CO's barrier to burning among O on Rh (with 0.44 of a layer, against the measured 0.5), and the mean absolute error was 0.18 eV (20% of the mean size) in rev-vdW-DF2, 0.33 (37%) in r²SCAN+rVV10, 0.18 (21%) in optB88-vdW and 0.27 (30%) in RPBE. These are too few for a pass.", "A lower arrangement may exist. A fragment that is no step's reactant has seldom had such a start.", "Of 161 random states and tops on covered faces, a search twice as long from another seed found one lower by over 0.1 eV for 29 (18%), by 1.12 eV at most, and only a higher one for 25. It found one for 1 of the 2 that had none.", "In 14 random cases with no spin in the narrower cells, VASP's r²SCAN+rVV10 gave the saddles' heights over their two ends within 0.008 eV of this program's on average (1.0% of their mean size), and 0.04 eV at worst."], "outcome": "The top is a saddle that was converged on DFT's forces, with a negative curvature along its mode. DFT relaxations from its two sides gave the structures before and after it. Those could stop at 0.05 eV/Å, so either may be a shelf and no true minimum.", "top_above_the_reactants_eV": {"covered": {"rev-vdW-DF2": 0.71, "r²SCAN+rVV10": 0.56, "optB88-vdW": 0.84, "RPBE": 0.96, "range": "0.40 eV, 52% of their mean size (0.28 eV without RPBE)"}, "clean": {"rev-vdW-DF2": 0.61, "r²SCAN+rVV10": 0.57, "optB88-vdW": 0.7, "RPBE": 0.61}}, "top_above_the_free_molecule_eV": {"covered": {"rev-vdW-DF2": -0.79, "r²SCAN+rVV10": -1.29, "optB88-vdW": -0.81, "RPBE": 1.16, "range": "2.45 eV, 242% of their mean size (0.50 eV without RPBE)", "signs": "differ, but only by RPBE's"}, "clean": {"rev-vdW-DF2": -0.69, "r²SCAN+rVV10": -1.07, "optB88-vdW": -0.67, "RPBE": 1.05}}, "rise_of_the_top_from_the_clean_face_eV": {"rev-vdW-DF2": -0.1, "r²SCAN+rVV10": -0.21, "optB88-vdW": -0.14, "RPBE": 0.11, "range": "0.32 eV, 229% of their mean size (0.11 eV without RPBE)", "signs": "differ, but only by RPBE's"}, "rates": {"about": "By transition-state theory, at kT/h over the highest in free energy of the top and the two sides, with no tunnelling, diffusion or count of equivalent paths. Where two fragments meet, a constant is per site, and is to be multiplied by both coverages. The adsorbate's atoms vibrate harmonically on a rigid slab, with imaginary modes and those under 50 cm⁻¹ raised to that, which understates the entropy of what is loosely bound. They leave out the layer's own vibrations and the entropy of its arrangements. The products apart have no energy here, so no rise to them is counted.", "°C": [200, 300, 400], "forward": {"rev-vdW-DF2_zero_point_change_to_the_top_eV": -0.12, "rev-vdW-DF2_prefactor_over_the_top_at_300_°C_per_s": "4.8e+12", "log10_rate_constant_per_s": {"rev-vdW-DF2": [6.3, 7.5, 8.3], "r²SCAN+rVV10": [8.0, 8.9, 9.5], "optB88-vdW": [5.0, 6.4, 7.4], "RPBE": [3.7, 5.4, 6.5], "range": [4.3, 3.5, 3.0], "range_without_RPBE": [3.0, 2.5, 2.1]}}, "from_the_gas": {"about": "Of an ideal gas that is trapped at every collision, and then either leaves or takes this step, on 15 sites a nm². It assumes a free way to where the path begins, which may be a ready hole in the layer, so the real chance may be orders of magnitude lower.", "collisions_per_site_and_s_at_10_Pa": [4100.0, 3800.0, 3500.0], "log10_chance_per_collision_if_the_way_in_is_free": {"rev-vdW-DF2": [0.0, 0.0, 0.0], "r²SCAN+rVV10": [0.0, 0.0, 0.0], "optB88-vdW": [0.0, 0.0, 0.0], "RPBE": [-17.1, -15.0, -13.5], "range": [17.1, 15.0, 13.5], "range_without_RPBE": [0.0, 0.0, 0.0]}}}, "in_rev-vdW-DF2": {"apart": {"Ir(MeCp)(cod)*": "C to 1 Ir", "H*": "H to 1 Ir"}, "along_the_path": {"before": {"eV_against_the_top_on_the_structures_mesh": -0.5, "parting_C2–H3_Å": 1.12, "bonded": "C to 1 Ir"}, "top": {"eV_against_the_top_on_the_structures_mesh": 0.0, "parting_C2–H3_Å": 1.47, "bonded": "C to 1 Ir (×2); H to 1 Ir"}, "after": {"eV_against_the_top_on_the_structures_mesh": -0.53, "parting_C2–H3_Å": 2.36, "bonded": "C to 1 Ir (×2); H to 3 Ir"}}, "at_the_top": {"bonds_to_the_slab_Å": {"C2–Ir(s)": [2.33], "H3–Ir(s)": [1.68], "C7–Ir(s)": [2.3]}, "own_bonds_Å": {"Ir1–C6": 2.26, "C2–C6": 1.47, "Ir1–C7": 2.4, "C6–C7": 1.48, "Ir1–C9": 2.21, "C7–C9": 1.48, "Ir1–C11": 2.27, "C9–C11": 1.43, "Ir1–C13": 2.32, "C6–C13": 1.44, "C11–C13": 1.43, "Ir1–C15": 2.13, "Ir1–C17": 2.13, "C15–C17": 1.43, "C17–C19": 1.53, "C19–C22": 1.54, "Ir1–C25": 2.13, "C22–C25": 1.52, "Ir1–C27": 2.15, "C25–C27": 1.43, "C27–C29": 1.52, "C15–C32": 1.51, "C29–C32": 1.54}, "bader_charge_e": 0.42, "bader_charges_e": {"Ir1": 0.51, "C2": -0.1, "C6": -0.08, "C7": -0.14, "C9": -0.13, "C11": -0.07, "C13": -0.1, "C15": -0.07, "C17": -0.09, "C19": 0.05, "C22": 0.06, "C25": -0.09, "C27": -0.08, "C29": 0.05, "C32": 0.06}, "work_function_eV": {"the_layer_alone": 6.11, "with_it": 4.3}, "wavenumbers_cm-1": "834i 22 31 37 50 62 69 104 126 163 170 178 250 253 278 294 309 318 334 377 391 396 440 478 487 499 531 579 589 649 679 689 762 774 790 798 814 819 821 824 855 864 882 886 889 905 960 965 972 986 990 992 1009 1024 1044 1059 1073 1112 1142 1156 1167 1176 1195 1214 1215 1220 1281 1281 1285 1313 1315 1334 1346 1347 1359 1396 1407 1422 1429 1432 1436 1442 1468 1826 2905 2907 2943 2952 2960 2964 2965 2988 2993 3005 3006 3020 3025 3027 3049 3120 3123 3139", "to_the_nearest_spectators_Å": ["H10–O(l) 2.56", "H8–O(l) 2.88", "H12–O(l) 2.94"], "structure_Å": "Ir1 0.00 0.00 4.50; C2 2.35 0.83 2.30; H3 3.20 0.16 1.31; H4 3.16 0.43 2.94; H5 2.33 1.92 2.42; C6 1.07 0.15 2.51; C7 -0.26 0.73 2.22; H8 -0.46 1.80 2.40; C9 -1.21 -0.30 2.68; H10 -2.30 -0.18 2.69; C11 -0.50 -1.52 2.88; H12 -0.94 -2.50 3.09; C13 0.90 -1.25 2.76; H14 1.70 -1.97 2.91; C15 -1.37 -0.64 6.00; H16 -2.20 -1.19 5.53; C17 -1.40 0.79 5.89; H18 -2.25 1.21 5.33; C19 -0.80 1.73 6.93; H20 -0.84 1.25 7.92; H21 -1.42 2.63 7.01; C22 0.64 2.13 6.57; H23 1.22 2.37 7.48; H24 0.62 3.04 5.96; C25 1.35 1.06 5.75; H26 2.20 1.44 5.17; C27 1.38 -0.33 6.11; H28 2.22 -0.91 5.73; C29 0.74 -0.87 7.38; H30 1.36 -1.69 7.77; H31 0.74 -0.10 8.16; C32 -0.68 -1.39 7.12; H33 -1.29 -1.36 8.04; H34 -0.64 -2.45 6.82; Ir(s) 2.46 0.87 -0.03; Ir(s) -0.26 0.85 -0.07; O(l) -4.39 0.02 1.23; O(l) -3.00 2.50 1.23; O(l) -1.70 -4.65 1.23"}}, "notes": ["In RPBE the reactant lies above the free molecule at this structure, so barriers and rates from that state mean little there."], "doubts": ["The barrier to getting through the layer from the gas has no estimate here, and may be what limits this step."], "run_times": ["a search for a fragment's layers with the learned potential PET-MAD (179 atoms): 2,130 s on 16 vCPUs (AMD EPYC).", "anneals by molecular dynamics, and relaxations with a learned potential, and not DFT (158 atoms): 141 s on one shared H100.", "relaxations with a learned potential, and not DFT (158 atoms): 1 s on one shared H100.", "rev-vdW-DF2 relaxation of a slab in our DFT code, 4 runs (158 atoms): 162 to 243 s each on 16 vCPUs (AMD EPYC).", "a run of our DFT code that needed more memory, 3 runs (158 to 192 atoms): 204 to 531 s each on 16 vCPUs (AMD EPYC, Intel Xeon).", "rev-vdW-DF2 single point on a slab in our DFT code, with a search for lower electronic states, 3 runs (158 to 192 atoms): 683 to 1,219 s each on 32 vCPUs (AMD EPYC, Intel Xeon).", "a search for a fragment's poses with the learned potential PET-MAD (184 atoms): 1,918 s on 16 vCPUs (AMD EPYC).", "a search for a step's saddles with the learned potential PET-MAD, 2 runs (184 to 192 atoms): 2,524 to 5,747 s each on 16 vCPUs (AMD EPYC).", "a search for a fragment's poses among spectators with the learned potential PET-MAD (192 atoms): 1,079 s on 16 vCPUs (Intel Xeon).", "rev-vdW-DF2 search for a saddle and its ends in our DFT code, with the learned potential PET-MAD choosing the steps (192 atoms): 5,489 s on 16 vCPUs (AMD EPYC).", "r²SCAN+rVV10 single point on a slab in our DFT code, with a search for lower electronic states, 2 runs (158 to 192 atoms): 733 to 1,725 s each on 16 vCPUs (AMD EPYC, Intel Xeon).", "optB88-vdW single point on a slab in our DFT code, with a search for lower electronic states, 2 runs (158 to 192 atoms): 217 to 440 s each on 16 vCPUs (AMD EPYC, Intel Xeon).", "RPBE single point on a slab in our DFT code, with a search for lower electronic states, 2 runs (158 to 192 atoms): 166 to 585 s each on 16 vCPUs (AMD EPYC, Intel Xeon).", "rev-vdW-DF2 single point on a slab in our DFT code, with a search for lower electronic states (158 atoms): 92 s on 16 vCPUs (AMD EPYC).", "rev-vdW-DF2 force constants of an adsorbate by finite differences in our DFT code, 6 runs (192 atoms): 2,113 to 9,906 s each on 16 vCPUs (AMD EPYC, Intel Xeon)."]}